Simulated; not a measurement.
{"formula": "CeY2UO8", "space_group": "Pmmm", "property": "refractive index and optical absorption", "method": {"name": "r²SCAN by independent particles, moved to HSE06's gap, without excitons, local fields, phonons or spin–orbit coupling", "program": "dft", "known_error": "In our tests on 54 crystals with direct gaps over 1.2 eV, it missed the refractive index measured below the gap by 3% on average, while Abbe numbers were about a quarter too high, and absorption near the edge was often only half the measured."}, "notes": ["The onsets share the error of HSE06's gap. In our three tests on gaps that end in an empty f level, HSE06 without spin–orbit coupling lay 0 to 1.1 eV above the measured optical gap.", "Coordinates of k are in the reciprocal axes of the conventional cell.", "The remaining notes are on the crystal's structure and ground state.", "Where empty 5f levels set the gap, that in r²SCAN can be far narrower than a hybrid functional's, and we haven't tested it against measurement."], "caution": "Some of these results are doubtful; see the notes after them.", "structure": {"cell": {"a": 3.79, "b": 5.347, "c": 7.529}, "sites": [["Ce", "1a", 0, 0, 0], ["Y", "2t", 0.5, 0.5, 0.25], ["U", "1c", 0, 0, 0.5], ["O", "2o", 0.5, 0.2488, 0], ["O", "2p", 0.5, 0.2317, 0.5], ["O", "4u", 0, 0.2399, 0.2692]], "relaxed_in": "r²SCAN", "starting_structure": "a calculated one from the Alexandria database"}, "values": {"refractive_index_at_long_wavelengths": 2.32, "electronic_permittivity": 5.36, "refractive_index_at_589_nm": 2.43, "refractive_index_at_589_nm_by_polarisation": {"along a": 2.48, "along b": 2.37, "along c": 2.43}, "birefringence_at_long_wavelengths": 0.079, "birefringence_at_589_nm": 0.11, "abbe_number": 14, "onset_of_direct_absorption_at_1_per_μm_eV": 3.59, "onset_above_band_gap_eV": 0.74, "onset_of_direct_absorption_at_10_per_μm_eV": 3.75, "direct_absorption_at_589_nm_per_μm": 0, "efficiency_of_an_ideal_solar_cell_0.5_μm_thick_by_direct_absorption_percent": 1.4}, "ground_state": {"method": "r²SCAN", "program": "dft", "energy_above_hull_meV_per_atom": 8, "magnetic_order": "none"}, "notes_on_the_results": {"notes": ["Every transition is moved up by 1.17 eV, which makes the least direct gap 2.85 eV, as in HSE06. That is also its band gap.", "The transition across r²SCAN's least direct gap, at the zone-boundary point k = (0.5, 0, 0), is forbidden or nearly so: its Kane energy 2|p|²/m is under 0.01 eV. No transition at that point up to 3.0 eV higher has a mean Kane energy of 1 eV.", "Direct absorption that is under 1 per μm, but can still matter in a thick piece, begins at the least direct gap of 2.85 eV.", "Some polarisation reaches 1 per μm at 3.47 eV, and at 3.64 eV all of them do, a spread of 0.17 eV. By axis, it is first reached at 3.57 eV along a, 3.64 eV along b and 3.47 eV along c. In between, the strongest absorption falls back to 1.2 per μm, at 3.57 eV.", "Up to 10 eV, the mean ε₂, smoothed by 0.1 eV, has peaks of 8.0 at 4.4 eV, 3.4 at 6.4 eV and 3.4 at 8.7 eV.", "Sunlight (AM1.5G) offers 2.7 mA/cm² above the band gap of 2.85 eV, of which a film 500 nm thick on a mirror, with no reflection at its front, absorbs 0.6. With only the radiative loss of a perfect absorber with that gap, a film's efficiency would be 1.4%.", "With an empty 5f shell, the real absorption can begin far under HSE06's gap. UO₃'s begins about 1 eV under it (Wei et al., Chem. Sci. 16, 6744, 2025), and uranyl salts absorb from 2.5 eV (Skrodzki et al., Sci. Rep. 8, 11629, 2018), though our HSE06 gives UO₂F₂ a gap of 5.0 eV. If p, d or f levels of uranium form a band edge, spin–orbit coupling mixes them, which can brighten a weak or forbidden transition, though not one that parity forbids, and can shrink the spread between polarisations. r²SCAN misplaces the f levels of Ce and uranium, so the transitions from or to them are unreliable.", "Spin–orbit coupling, which is left out, narrows the least direct gap by 0.10 eV, and may move the onsets by as much."]}, "run_times": {"this_property": ["HSE06 single point with band energies (12 atoms, 72 k-points, bands at 6 k-points): 2.4 min on 16 vCPUs (Intel Xeon).", "r²SCAN single point with independent-particle optics (12 atoms, 108 k-points, 117 bands, k·p interpolation between the k-points): 49 s on 4 vCPUs (AMD EPYC).", "r²SCAN single point with independent-particle optics (12 atoms, 108 k-points, 1 k-point for the optics, 52 empty bands): 16 s on 4 vCPUs (AMD EPYC).", "Together these used 43 vCPU-minutes."]}}